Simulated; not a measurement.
{"formula": "Ca2GaSn4", "space_group": "I4/mmm", "property": "plasma frequency and Fermi velocity", "method": {"name": "r²SCAN", "program": "The DFT code and BoltzTraP2 26.3.1", "known_error": "In our tests on 28 metals, its plasma frequencies missed the measured ones by 13% in the median and were mostly too high, most of all in the magnets Fe and FeSn, at 1.7 and 2.6 times the measured."}, "notes": ["BoltzTraP2 interpolated the bands from 13290 irreducible k-points. The sums over the Fermi surface are at 300 K, without spin–orbit coupling. The plasma frequency is Drude's, unscreened. All electrons are taken to have one mean free path λ, which isn't calculated. Correlations that make electrons heavier are left out.", "The remaining notes are on the crystal's structure and ground state.", "r²SCAN puts grey tin, the reference for Sn, about 0.1 eV per atom too far below white tin, the metal (against the real difference in Mehl et al., arXiv:2010.07168). So a metal's formation energy can be about 0.1 eV too high for each Sn atom, as our fit to measured intermetallics also finds, with a wide scatter. That changes its energy above the hull only where elemental Sn is a competing phase."], "values": {"plasma_frequency_eV": 5.35, "rms_fermi_velocity_1e5_m_per_s": 7.27, "resistivity_times_mean_free_path_1e-16_ohm_m2": 14.0, "lowest_plasma_frequency_eV": 3.45, "highest_plasma_frequency_eV": 6.08, "resistivity_times_mean_free_path_along_best_axis_1e-16_ohm_m2": 11.7, "resistivity_times_mean_free_path_along_worst_axis_1e-16_ohm_m2": 23.6}, "structure": {"cell": {"a": 6.227, "c": 9.953}, "sites": [["Ca", "4c", 0, 0.5, 0], ["Ga", "2a", 0, 0, 0], ["Sn", "8f", 0.25, 0.25, 0.25]], "relaxed_in": "r²SCAN", "starting_structure": "a calculated one from the Alexandria database"}, "ground_state": {"method": "r²SCAN", "program": "dft", "energy_above_hull_meV_per_atom": 140, "magnetic_order": "none"}, "notes_on_the_results": {"notes": ["The plasma frequency is 6.08 eV in the ab plane and 3.45 along c, with a root mean square of 5.35. On their own k-mesh, these sums have 0.57 states per eV and atom at the Fermi level.", "The resistivity times λ is 11.7 × 10⁻¹⁶ Ω m² in the ab plane and 23.6 along c, with a harmonic mean of 14.0."]}, "run_times": {"this_property": ["r²SCAN single point with band energies, 2 runs (7 atoms, 245 k-points): 13 s (bands at 50 k-points) and 18 s (bands at 114 k-points) on 4 vCPUs (AMD EPYC).", "r²SCAN single point with band energies, 16 runs (7 atoms, 245 k-points): from 13 s (bands at 320 k-points) to 44 s (bands at 2,658 k-points) on 16 vCPUs (AMD EPYC), summing to 7.1 min.", "BoltzTraP2, band interpolation and Boltzmann transport, 5 runs (7 atoms): from 9 s (6 bands, 50 irreducible k-points) to 33 s (5 bands, 1,800 irreducible k-points) on 4 vCPUs (AMD EPYC), summing to 81 s.", "BoltzTraP2, band interpolation and Boltzmann transport, 2 runs (7 atoms, 6 bands): 98 s (4,641 irreducible k-points) and 15 min (13,290 irreducible k-points) on 32 vCPUs.", "Together these used 11 vCPU-hours."]}}